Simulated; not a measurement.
{"formula": "SrLaNiRuO6", "space_group": "Pc", "property": "orbital make-up of the electronic states", "method": {"name": "r²SCAN+U (U = 2.4 eV on Ni), with Löwdin's projections of the states", "program": "our DFT code", "known_error": "In our tests on eleven compounds of Cr to Ni, VASP's U, which acts on other orbitals than our DFT code's, gave the d states 1 to 9 points more of the valence edge, in one made the lowest empty state another band's, and moved the d states' centre up by up to 0.4 eV and the anion's p down by up to 0.6 in the five where those were compared, while another choice of orbitals often changes a share by 10 to 60% of itself."}, "notes": ["Our DFT code projects the states on free atoms' orbitals, made orthogonal by Löwdin's method, and our own script averages over energy, so counts and shares are approximate.", "A shell's centre is the mean energy of the middle 80% of its filled states, over all its element's atoms, and its marks are the means around their 10% and 90% points. Its count includes its share of the bonds, so a formally empty shell has one too.", "What a shell has below the lowest energy that is counted, as in the 2s bands of N, O and F, is left out, so its count can be short.", "Energies are from the valence-band top, and states are counted down to −12 eV. A shell may have gaps between its marks, so its centre is a mean and needn't be a level. Weight in a distant band can pull a mark far out, and the centre too.", "The U lowers the filled states of the shell that it acts on and raises the empty ones, so these figures depend on its size.", "The shares of the highest filled and the lowest empty state are means over any states that are degenerate with them. Those within 0.3 eV can differ, since a flatter band nearby can outweigh that state.", "The rest of the states lies in shells that aren't named, such as most elements' outer s, or in no orbital, as between the atoms. Most metals' empty p shells aren't projected on, so their neighbours' counts and shares take in part of that weight.", "The empty d shell of Sr is projected on for the shares, and not for the counts.", "The d shells of Sr and La are wide enough to take in part of the neighbours' states, so their weight in the filled states can be too high.", "The f shell of La is empty in the free atom, so its count is mixed in from other states, and its weight in the filled states depends much on the projection.", "The remaining notes are on the crystal's structure and ground state.", "r²SCAN+U can choose the wrong magnetic order, or give one to a crystal that really has none."], "caution": "The crystal's structure or ground state is in some doubt; see the notes after the results.", "values": {"filled_shells": {"La 5d": {"electrons_per_atom": 1.1, "centre_eV": -3.23, "lower_mark_eV": -5.6, "upper_mark_eV": -1.0}, "La 4f": {"electrons_per_atom": 0.2, "centre_eV": -2.23, "lower_mark_eV": -4.6, "upper_mark_eV": -0.7}, "Ni 3d": {"electrons_per_atom": 8.2, "centre_eV": -3.03, "lower_mark_eV": -5.5, "upper_mark_eV": -1.0}, "Ru 4d": {"electrons_per_atom": 5.6, "centre_eV": -4.11, "lower_mark_eV": -6.1, "upper_mark_eV": -0.2}, "O 2p": {"electrons_per_atom": 5.0, "centre_eV": -2.75, "lower_mark_eV": -5.5, "upper_mark_eV": -0.8}}, "shares_within_0.3_eV_of_the_valence_band_top_percent": {"O 2p": 54, "Ru 4d": 35, "Ni 3d": 4, "La 5d": 2, "Sr 4d": 1, "La 4f": 1, "the rest": 3}, "shares_within_0.3_eV_of_the_conduction_band_bottom_percent": {"Ru 4d": 60, "O 2p": 30, "La 5d": 3, "Ni 3d": 2, "Sr 4d": 1, "La 4f": 1, "the rest": 3}, "shares_of_the_highest_filled_state_percent": {"O 2p": 56, "Ru 4d": 33, "Ni 3d": 5, "Sr 4d": 1, "La 5d": 1, "La 4f": 1, "the rest": 3}, "shares_of_the_lowest_empty_state_percent": {"Ru 4d": 63, "O 2p": 25, "La 5d": 4, "Ni 3d": 3, "Sr 4d": 2, "La 4f": 1, "the rest": 3}}, "structure": {"cell": {"a": 5.558, "b": 5.57, "c": 9.639, "beta": 125.3}, "sites": [["Sr", "2a", 0, 0.2232, 0], ["La", "2a", 0.488, 0.2863, 0.4989], ["Ni", "2a", 0.2438, 0.2465, 0.7498], ["Ru", "2a", 0.7447, 0.2473, 0.2499], ["O", "2a", 0.0657, 0.044, 0.2889], ["O", "2a", 0.4433, 0.4654, 0.2195], ["O", "2a", 0.5051, 0.0336, 0.7123], ["O", "2a", 0.56, 0.2624, 0.0064], ["O", "2a", 0.9174, 0.2407, 0.494], ["O", "2a", 0.9932, 0.478, 0.7823]], "relaxed_in": "r²SCAN+U (U = 2.4 eV on Ni)", "starting_structure": "a calculated one from the Materials Project"}, "ground_state": {"method": "r²SCAN+U", "program": "our DFT code", "energy_above_hull_meV_per_atom": 0, "magnetic_order": "antiferromagnetic"}, "notes_on_the_results": {"notes": ["The remaining notes are on the crystal's structure and ground state.", "The crystal has moments on Ru, which has no U, and in our tests on such compounds the gap in r²SCAN+U was typically a third of HSE06's.", "The ground state leaves out spin–orbit coupling, which is strong on Ru, and can change or remove the moments, and with them the order and any gap."]}, "run_times": {"this_property": ["Our DFT code, r²SCAN+U single point with density of states, 2 runs (40 atoms, 60 k-points, 350-point k-mesh for the density of states, spin-polarised): 5.3 to 5.7 min each on 16 vCPUs (AMD EPYC).", "Of these, the runs added for the analysis of the shells (methods run: r²SCAN+U) used 91 vCPU-minutes.", "Of these, the runs added for the analysis of the band edges (methods run: r²SCAN+U) used 85 vCPU-minutes.", "A calculation may also rest on runs that weren't added for it."]}}